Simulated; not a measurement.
{"material": "W on α-Ga₂O₃(11-20)", "family": "contacts to zinc oxide and gallium oxide", "design": {"semiconductor": "alpha-Ga2O3", "face": "(11-20)", "contact": "W"}, "name": "W on α-Ga₂O₃(11-20)", "semiconductor": "alpha-Ga2O3", "semiconductor_face": "(11-20)", "contact": "W", "contact_structure": "bcc", "contact_space_group": "Im-3m", "spin": "none, so any magnetic order is left out", "terminating_element": null, "segregated_element": null, "method": "Periodic cells of alternating semiconductor and contact, each with two interfaces and its own orientation of the contact, which takes the strain. The learned potential PET-MAD chose each cell's endings and arrangement. Our DFT code then relaxed all but the semiconductor's middle in r²SCAN (PAW, 480 eV). A barrier joins r²SCAN's Fermi level to the bulk's HSE06 band edges through the electrostatic potential in that middle, with spin–orbit coupling in the valence edge. It and the interface energy are means of the cell's two interfaces. The interface energy is against the bulk semiconductor and the strained contact, whose strain energy is the learned potential's, at the chemical potentials given, which are in the middle of any range that is left free, and against the pure element for any added atoms. That with no reservoir has each cell at the potentials that favour it least, of those that the two crystals allow. A relaxation has settled once its forces are under 0.12 eV/Å and the next step promises under 0.03 eV, or once they are under 0.35 eV/Å and two steps have gained under 0.03 eV.", "check_against_measurements": {"summary": "This method failed its comparison with measurements on such contacts. Against published electron barriers of 28 contacts on ZnO and β-Ga₂O₃, it was 0.57 eV off (root mean square), and 0.28 eV too low on average. The difference between two contacts was 0.75 eV off, which is worse than the 0.25 eV of predicting none, as it makes barriers vary with the metal far more than measured ones do. Compounds and interface energies are unchecked. That comparison came before the search was made to favour stoichiometric faces, and a rerun of most of its cases was still worse than predicting none. The calculated gaps of ZnO and β-Ga₂O₃ are only 2.50 and 4.19 eV, against a measured 3.35 (as quoted in Allen's thesis, University of Canterbury, 2008) and 4.88 (as quoted by Mock et al., Physical Review B 96, 245205, 2017), so hole barriers are probably too low. So these values are this method's, and aren't known to be a real contact's.", "properties": {}}, "notes": ["every interface is clean and at 0 K; the search lets the outer 3 to 4 Å of each crystal mix, which for a reactive metal can take up most or all of the contact, as that may be only 11 Å thick", "the search is short and can miss the lowest arrangement, and the barriers have no image lowering or band bending", "the k-mesh is shifted to leave out the zone's centre, so states at a band's very edge aren't sampled; a negative barrier means that the Fermi level lies in the band, and its size is rough", "VASP supplied the band edges' small steps from the k-mesh to the true extrema, and the spin–orbit shift", "in choosing the cells, any more or less O than a stoichiometric face has was priced at whichever end of the semiconductor's range of chemical potentials favours it least"], "caution": "Some of these results are doubtful; see the notes after them.", "electron_barrier_eV": 0.41, "hole_barrier_eV": 4.22, "hse06_band_gap_eV": 4.62, "interface_energy_J_per_m2": -0.22, "interface_energy_with_no_reservoir_J_per_m2": 1.92, "values_are": "means over the cells", "cells_without_a_result": 0, "barrier_standard_error_eV": 0.27, "barrier_standard_error_is": "from the 0.27 eV by which such a contact's cells usually scatter", "chemical_potentials_against_the_elements_eV": {"Ga": -2.59, "O": -1.72, "W": 0.0}, "cells": [{"contact_face": "(211)", "contact_strains_percent": [4.9, -0.0], "area_angstrom2": 38.7, "formula": "Ga32O54W30", "electron_barrier_eV": 0.41, "hole_barrier_eV": 4.22, "interface_energy_J_per_m2": -0.22, "k_mesh": [6, 4, 1], "largest_force_eV_per_angstrom": 0.04, "relaxation_settled": true, "thickest_mixed_layer_angstrom": 0.0, "contact_atoms": 30, "contact_atoms_over_3.6_angstrom_from_the_semiconductors": 18, "structure_from_the_learned_potential": {"lattice_angstrom": [[5.325, 0.0, 0.0], [0.659, 7.264, 0.0], [0.33, 2.213, 34.139]], "species": ["W", "W", "W", "W", "W", "W", "W", "W", "W", "O", "O", "O", "O", "O", "O", "Ga", "Ga", "Ga", "Ga", "O", "O", "O", "O", "O", "O", "Ga", "Ga", "Ga", "Ga", "O", "O", "O", "O", "O", "O", "Ga", "Ga", "Ga", "Ga", "O", "O", "O", "O", "O", "O", "Ga", "Ga", "Ga", "Ga", "O", "O", "O", "O", "O", "O", "Ga", "Ga", "Ga", "Ga", "O", "O", "O", "O", "O", "O", "Ga", "Ga", "Ga", "Ga", "O", "O", "O", "O", "O", "O", "Ga", "Ga", "Ga", "Ga", "O", "O", "O", "O", "O", "O", "Ga", "Ga", "Ga", "Ga", "O", "O", "O", "O", "O", "O", "W", "W", "W", "W", "W", "W", "W", "W", "W", "W", "W", "W", "W", "W", "W", "W", "W", "W", "W", "W", "W"], "cartesian_positions_angstrom": [[5.533, 4.533, -13.912], [3.984, 6.951, -13.912], [1.772, 2.104, -13.905], [4.723, 1.63, -12.564], [1.599, 6.465, -12.576], [3.139, 4.049, -12.562], [0.637, 3.774, -11.487], [4.41, 6.216, -11.471], [2.218, 1.327, -11.455], [2.501, 6.731, -10.585], [4.092, 4.387, -10.587], [0.339, 1.944, -10.565], [2.856, 1.852, -9.62], [5.15, 6.623, -9.556], [1.16, 4.299, -9.525], [1.687, 6.206, -8.879], [4.288, 1.064, -8.7], [4.622, 4.662, -8.694], [1.403, 2.579, -8.66], [0.86, 0.724, -8.045], [4.799, 2.887, -7.996], [3.12, 5.446, -7.861], [5.795, 5.457, -7.268], [3.508, 0.702, -6.998], [2.134, 2.937, -6.972], [1.945, 4.712, -6.245], [1.624, 1.036, -6.238], [4.354, 6.217, -6.225], [4.007, 2.582, -6.21], [3.87, 4.366, -5.519], [2.435, 6.536, -5.517], [5.488, 1.812, -5.286], [2.825, 1.809, -4.737], [1.195, 4.344, -4.523], [5.116, 6.557, -4.516], [1.357, 2.582, -3.738], [4.298, 1.05, -3.738], [4.627, 4.682, -3.738], [1.687, 6.214, -3.738], [0.873, 0.713, -2.982], [4.781, 2.919, -2.982], [3.157, 5.448, -2.76], [5.819, 5.448, -2.225], [3.536, 0.713, -2.003], [2.119, 2.919, -2.003], [4.349, 6.214, -1.246], [1.965, 4.682, -1.246], [1.635, 1.05, -1.246], [4.019, 2.582, -1.246], [3.865, 4.345, -0.489], [2.449, 6.551, -0.489], [5.49, 1.816, -0.267], [2.827, 1.816, 0.267], [1.203, 4.345, 0.489], [5.111, 6.551, 0.489], [1.357, 2.582, 1.246], [4.298, 1.05, 1.246], [4.627, 4.682, 1.246], [1.687, 6.214, 1.246], [0.873, 0.713, 2.003], [4.781, 2.919, 2.003], [3.157, 5.448, 2.225], [0.494, 5.448, 2.76], [3.536, 0.713, 2.982], [2.119, 2.919, 2.982], [4.349, 6.214, 3.738], [1.965, 4.682, 3.738], [1.635, 1.05, 3.738], [4.019, 2.582, 3.738], [3.861, 4.338, 4.516], [2.456, 6.551, 4.522], [5.492, 1.822, 4.737], [2.829, 1.82, 5.286], [1.216, 4.359, 5.516], [5.107, 6.53, 5.518], [4.311, 1.051, 6.21], [4.622, 4.678, 6.225], [1.368, 2.597, 6.237], [1.707, 6.184, 6.245], [0.86, 0.694, 6.969], [4.808, 2.929, 7.0], [3.182, 5.438, 7.268], [0.534, 5.45, 7.861], [3.52, 0.745, 7.995], [2.136, 2.908, 8.043], [1.591, 1.051, 8.652], [4.358, 6.233, 8.696], [4.03, 2.565, 8.706], [1.969, 4.69, 8.877], [2.497, 6.601, 9.523], [3.831, 4.275, 9.555], [5.469, 1.779, 9.619], [2.671, 1.696, 10.565], [4.893, 6.514, 10.586], [1.159, 4.167, 10.587], [0.785, 2.309, 11.453], [4.572, 4.686, 11.473], [3.023, 7.13, 11.488], [5.85, 6.855, 12.557], [2.064, 4.44, 12.57], [3.608, 2.012, 12.558], [1.236, 1.527, 13.906], [5.009, 3.943, 13.914], [3.459, 6.361, 13.914], [2.608, 3.54, 15.16], [4.164, 1.121, 15.152], [1.056, 5.965, 15.154], [5.532, 3.126, 16.438], [1.763, 0.704, 16.435], [3.977, 5.547, 16.44], [3.128, 2.718, 17.702], [4.683, 0.297, 17.699], [1.573, 5.14, 17.705], [0.73, 2.303, 18.982], [2.941, 7.142, 18.987], [4.499, 4.722, 18.99]]}, "structure_relaxed_in_r2scan": {"lattice_angstrom": [[5.325, 0.0, 0.0], [0.659, 7.264, 0.0], [0.37, 2.206, 34.041]], "species": ["W", "W", "W", "W", "W", "W", "W", "W", "W", "O", "O", "O", "O", "O", "O", "Ga", "Ga", "Ga", "Ga", "O", "O", "O", "O", "O", "O", "Ga", "Ga", "Ga", "Ga", "O", "O", "O", "O", "O", "O", "Ga", "Ga", "Ga", "Ga", "O", "O", "O", "O", "O", "O", "Ga", "Ga", "Ga", "Ga", "O", "O", "O", "O", "O", "O", "Ga", "Ga", "Ga", "Ga", "O", "O", "O", "O", "O", "O", "Ga", "Ga", "Ga", "Ga", "O", "O", "O", "O", "O", "O", "Ga", "Ga", "Ga", "Ga", "O", "O", "O", "O", "O", "O", "Ga", "Ga", "Ga", "Ga", "O", "O", "O", "O", "O", "O", "W", "W", "W", "W", "W", "W", "W", "W", "W", "W", "W", "W", "W", "W", "W", "W", "W", "W", "W", "W", "W"], "cartesian_positions_angstrom": [[5.51, 4.529, -13.878], [3.957, 6.948, -13.877], [1.743, 2.101, -13.875], [4.687, 1.637, -12.514], [1.567, 6.472, -12.533], [3.121, 4.049, -12.52], [0.648, 3.783, -11.458], [4.422, 6.222, -11.449], [2.218, 1.343, -11.434], [2.5, 6.748, -10.564], [4.107, 4.406, -10.554], [0.355, 1.969, -10.506], [2.868, 1.848, -9.569], [5.156, 6.604, -9.493], [1.177, 4.313, -9.468], [1.701, 6.205, -8.888], [4.306, 1.072, -8.695], [4.636, 4.677, -8.682], [1.408, 2.577, -8.654], [0.862, 0.72, -8.009], [4.804, 2.899, -7.959], [3.125, 5.456, -7.812], [5.791, 5.451, -7.209], [3.52, 0.71, -6.964], [2.13, 2.93, -6.939], [1.944, 4.712, -6.246], [1.625, 1.036, -6.242], [4.351, 6.218, -6.222], [4.01, 2.584, -6.212], [3.86, 4.36, -5.483], [2.439, 6.544, -5.487], [5.49, 1.811, -5.255], [2.826, 1.811, -4.706], [1.198, 4.349, -4.495], [5.111, 6.552, -4.488], [1.357, 2.582, -3.738], [4.298, 1.05, -3.738], [4.627, 4.682, -3.738], [1.687, 6.214, -3.738], [0.873, 0.713, -2.982], [4.781, 2.919, -2.982], [3.157, 5.448, -2.76], [5.819, 5.448, -2.225], [3.536, 0.713, -2.003], [2.119, 2.919, -2.003], [4.349, 6.214, -1.246], [1.965, 4.682, -1.246], [1.635, 1.05, -1.246], [4.019, 2.582, -1.246], [3.865, 4.345, -0.489], [2.449, 6.551, -0.489], [5.49, 1.816, -0.267], [2.827, 1.816, 0.267], [1.203, 4.345, 0.489], [5.111, 6.551, 0.489], [1.357, 2.582, 1.246], [4.298, 1.05, 1.246], [4.627, 4.682, 1.246], [1.687, 6.214, 1.246], [0.873, 0.713, 2.003], [4.781, 2.919, 2.003], [3.157, 5.448, 2.225], [0.494, 5.448, 2.76], [3.536, 0.713, 2.982], [2.119, 2.919, 2.982], [4.349, 6.214, 3.738], [1.965, 4.682, 3.738], [1.635, 1.05, 3.738], [4.019, 2.582, 3.738], [3.866, 4.344, 4.487], [2.453, 6.547, 4.495], [5.491, 1.821, 4.706], [2.827, 1.82, 5.255], [1.211, 4.352, 5.487], [5.116, 6.536, 5.483], [4.307, 1.048, 6.212], [4.625, 4.678, 6.222], [1.368, 2.597, 6.242], [1.708, 6.183, 6.247], [0.864, 0.703, 6.937], [4.798, 2.923, 6.964], [3.186, 5.446, 7.209], [0.526, 5.439, 7.813], [3.513, 0.733, 7.959], [2.13, 2.912, 8.01], [1.584, 1.055, 8.654], [4.341, 6.219, 8.682], [4.012, 2.561, 8.695], [1.951, 4.691, 8.888], [2.475, 6.584, 9.468], [3.82, 4.291, 9.493], [5.449, 1.785, 9.569], [2.637, 1.664, 10.507], [4.87, 6.49, 10.555], [1.151, 4.148, 10.564], [0.774, 2.289, 11.434], [4.555, 4.674, 11.449], [3.003, 7.113, 11.459], [5.855, 6.848, 12.52], [2.084, 4.424, 12.534], [3.63, 1.996, 12.514], [1.249, 1.532, 13.876], [5.019, 3.949, 13.878], [3.466, 6.368, 13.879], [2.627, 3.537, 15.114], [4.182, 1.121, 15.104], [1.071, 5.961, 15.108], [5.544, 3.132, 16.401], [1.774, 0.709, 16.395], [3.989, 5.551, 16.402], [3.143, 2.708, 17.642], [4.698, 0.288, 17.641], [1.587, 5.13, 17.648], [0.735, 2.302, 18.928], [2.95, 7.142, 18.935], [4.504, 4.718, 18.938]]}}], "notes_on_the_results": {"notes": ["in cell 1 the two interfaces together hold much more O than the semiconductor's formula gives, as the search could add and remove atoms; a real contact with less O to draw on could have another barrier", "a negative interface energy may mean that the two crystals gain by reacting, or may come from where a free chemical potential was put in its range. The barrier is that of the arrangements found, and another search could give a different one", "the search could add or remove atoms at the chemical potentials given, as if from a reservoir, and the interface energy includes what that gained; had the two crystals been their only source, with pure elements left over, the same cells would give 1.92 J/m², or less if those elements reacted in turn"]}, "run_times": ["structure search with the learned potential PET-MAD (116 atoms): 598 s on 16 vCPUs (AMD EPYC).", "r²SCAN relaxation in our DFT code (116 atoms): 180 s on 16 vCPUs (AMD EPYC).", "r²SCAN single point in our DFT code (116 atoms): 710 s on 16 vCPUs (Intel Xeon)."]}